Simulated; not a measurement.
{"formula": "Cs3NaZn2F8", "space_group": "P-3m1", "property": "electric field gradients and quadrupole couplings", "method": {"name": "r²SCAN", "program": "dft", "known_error": "In our tests on 74 crystals, 83 quadrupole couplings of various elements lay typically 10% from the measured ones, and within 25% four times in five, though small ones can be far off."}, "notes": ["The gradients are for atoms at rest. Vzz is the tensor's principal value of largest size. A coupling is the size of eQVzz/h, for the isotope's tabulated quadrupole moment Q (Stone, IAEA, INDC(NDS)-0833, 2021). A site's number counts its element's sites in the structure's order.", "The remaining notes are on the crystal's structure and ground state.", "The gap of a halide in r²SCAN is typically 25 to 35% too narrow, by our tests."], "structure": {"cell": {"a": 6.19, "c": 8.139}, "sites": [["Cs", "1a", 0, 0, 0], ["Cs", "2d", "1/3", "2/3", 0.3463], ["Na", "1b", 0, 0, 0.5], ["Zn", "2d", "1/3", "2/3", 0.7722], ["F", "2d", "1/3", "2/3", 0.0001], ["F", "6i", 0.1704, 0.8296, 0.6757]], "relaxed_in": "r²SCAN", "starting_structure": "a calculated one from the Alexandria database"}, "values": {"sites": {"Cs1": {"Vzz_1e21_V_per_m2": -7.39, "asymmetry": 0.0, "isotope": "133Cs", "quadrupole_coupling_size_MHz": 0.613, "highest_NQR_line_MHz": 0.131}, "Cs2": {"Vzz_1e21_V_per_m2": 0.22, "asymmetry": 0.0, "isotope": "133Cs", "quadrupole_coupling_size_MHz": 0.019, "highest_NQR_line_MHz": 0.004}, "Na": {"Vzz_1e21_V_per_m2": -0.46, "asymmetry": 0.0, "Vzz_axis": "along c", "isotope": "23Na", "quadrupole_coupling_size_MHz": 1.16, "highest_NQR_line_MHz": 0.58}, "Zn": {"Vzz_1e21_V_per_m2": -3.54, "asymmetry": 0.0, "isotope": "67Zn", "quadrupole_coupling_size_MHz": 10.4, "highest_NQR_line_MHz": 3.13}, "F1": {"Vzz_1e21_V_per_m2": 8.01, "asymmetry": 0.0}, "F2": {"Vzz_1e21_V_per_m2": 7.37, "asymmetry": 0.04}}}, "ground_state": {"method": "r²SCAN", "program": "dft", "energy_above_hull_meV_per_atom": 39, "magnetic_order": "none"}, "run_times": {"this_property": ["r²SCAN single point with electric field gradients (14 atoms, 144 k-points): 16 s on 4 vCPUs (Intel Xeon)."]}}